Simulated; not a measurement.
{"formula": "Y6Ge3AsS2", "space_group": "C2/m", "property": "Bader charges", "method": {"name": "r²SCAN, with Bader's analysis of the density", "program": "our DFT code", "known_error": "In our tests on over 100 crystals, our DFT code's and VASP's mean charges of an element differed by 0.01 e in the median, and by about 0.3 e at most, in perchlorates, where our DFT code's match a calculation with all the electrons."}, "notes": ["Sites are numbered by element in the order of the structure's list, and are given only where an element's atoms differ by 0.05 e or more.", "A Bader charge is not an oxidation state: in a salt it's usually smaller, and in an alloy it also counts how the atoms share the space.", "Our own script averages the atoms' charges, and gives any maximum of the density on a bond between two like atoms of a non-metal or metalloid to those atoms.", "Electrons between the atoms, as in an electride, count as an atom's unless the density has a maximum there."], "structure": {"cell": {"a": 17.888, "b": 4.067, "c": 8.205, "beta": 104.94}, "sites": [["Y", "4i", 0.1669, 0, 0.5822], ["Y", "4i", 0.1671, 0, 0.0841], ["Y", "4i", 0.4988, 0, 0.2502], ["Ge", "2a", 0, 0, 0], ["Ge", "4i", 0.3328, 0, 0.6687], ["As", "2c", 0, 0, 0.5], ["S", "4i", 0.3319, 0, 0.1643]], "relaxed_in": "r²SCAN", "starting_structure": "a calculated one from the Alexandria database"}, "values": {"mean_charges_e": {"Y": 1.76, "Ge": -1.91, "As": -1.81, "S": -1.53}, "charges_of_unlike_sites_e": {"Ge1": -1.87, "Ge2": -1.92}, "mean_basin_volumes_Å3": {"Y": 15.9, "Ge": 33.8, "As": 33.1, "S": 29.2}}, "ground_state": {"method": "r²SCAN", "program": "our DFT code", "energy_above_hull_meV_per_atom": 55, "magnetic_order": "none"}, "run_times": {"this_property": ["Our DFT code, r²SCAN single point with Bader charges (12 atoms, 288 k-points): 17 s on 16 vCPUs (AMD EPYC)."]}}